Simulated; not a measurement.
{"formula": "PaSnI6", "space_group": "C2/m", "property": "magnetic ground state among collinear orders", "method": {"name": "r²SCAN+rVV10", "program": "dft", "known_error": "On compounds of Ce, Yb and the actinides in our tests, it told rightly whether a magnet has a net moment or is an antiferromagnet in 29 of 41, and gave moments to 30 of 43 that have no magnetic order. Its competing phases and elements may have used any of our builds. Put on one zero, their energies agreed within 0.13 meV per atom in nine of ten, but about one magnetic run in fifty ended in another state."}, "notes": ["The moments are spins alone, and a site's is that within a sphere whose radius is about 0.4 of its atom's shortest bond.", "The values with spin–orbit coupling rest on a further run, with no atom moved and the spins started along c. All the others leave it out.", "Few compounds of Pa have been made, so a missing competing phase is likelier than usual.", "A partly filled 5f shell has several states in r²SCAN, and a calculation can end in one that is up to 0.1 eV per atom above the lowest, with another gap and another ranking of the magnetic orders.", "The moments on protactinium are the spins alone, without the orbital moment, which opposes the spin and is usually as large or larger. The real moments on protactinium, and their order, may be quite different, or they may vanish.", "r²SCAN puts the filled 5f levels of protactinium too high and the empty ones too low, so the real gap may be much wider than r²SCAN's, as it was by 1.5 to 2 eV in our tests of three dioxides.", "With spin–orbit coupling a gap in r²SCAN+rVV10 is usually too narrow, so it needn't be nearer the real one than the gap without."], "caution": "Some of these results are doubtful; see the notes after them.", "values": {"magnetic_order": "antiferromagnetic", "kind_of_order_is_decided_in_this_method": true, "net_moment_μB_per_formula_unit": 0.0, "site_moments_μB": {"Pa": [1.04, -1.04]}, "with_spin_orbit": {"sizes_of_spin_moments_μB": {"Pa": 0.96}}, "without_it_on_the_same_k_points": {"sizes_of_spin_moments_μB": {"Pa": 1.04}}, "list_of_orders": [{"order": "the ground state's order (spins opposed in none of the Pa–Pa pairs at 7.42 Å and all at 7.60 Å)", "energy_meV_per_magnetic_atom": -0.8}, {"order": "spins opposed in half of the Pa–Pa pairs at 7.42 Å and none at 7.60 Å", "energy_meV_per_magnetic_atom": -0.8}, {"order": "spins opposed in all of the Pa–Pa pairs at 7.42 Å and all at 7.60 Å", "energy_meV_per_magnetic_atom": -0.7}, {"order": "parallel spins", "energy_meV_per_magnetic_atom": 0}]}, "structure": {"cell": {"a": 7.63, "b": 12.74, "c": 7.602, "beta": 108.06}, "sites": [["Pa", "2a", 0, 0, 0], ["Sn", "2d", 0, 0.5, 0.5], ["I", "4i", 0.2493, 0, 0.7611], ["I", "8j", 0.2383, 0.1676, 0.2458]], "relaxed_in": "r²SCAN+rVV10", "starting_structure": "a calculated one from the Alexandria database"}, "ground_state": {"method": "r²SCAN+rVV10", "program": "dft", "energy_above_hull_meV_per_atom": 11}, "notes_on_the_results": {"notes": ["By their coarse meshes of k-points, the list's energies can be several meV off.", "Spins are parallel out to 7.42 Å, and opposed in all of the Pa–Pa pairs at 7.60 Å and in none at 7.63 Å. The spins form alternating (001) layers, 7.2 Å apart. With its spins parallel, the net moment is 1.00 μB per formula unit, which counts the spin outside the spheres too. The spins lie 7.4 Å or more apart and hardly couple, so they would be paramagnetic at all but the lowest temperatures.", "This is the lowest state found from 11 collinear starts. The list's distances and energies, per Pa, are from rougher runs with fewer k-points, on the structure relaxed from parallel spins. With the full k-points, and relaxed only where that promised a gain, this state lies 0.5 meV per Pa below parallel spins. Relaxing this order promised next to no gain, so its structure is the one to which the parallel start relaxed. The list leaves out further states, from 0.0 up."]}}